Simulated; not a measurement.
{"formula": "ZrAuGa", "space_group": "P-6m2", "property": "optical response and colour of a metal", "method": {"name": "r²SCAN", "program": "dft", "known_error": "In our tests on 21 metals, its reflectance near 633 nm missed the measured one by 4 percentage points in the median, but by 19 to 28 in copper, TiN and AuAl₂, and in an earlier test by 38 in VN."}, "notes": ["The spectrum is that of independent particles, without local fields or spin–orbit coupling. The free electrons' damping isn't calculated, but taken as 0.1 eV. The transitions between bands are smeared by 0.1 eV, and their lifetimes, which would smooth peaks and dips, are left out.", "A reflectance is a flat surface's at normal incidence, and the colour is that of its mirror reflection in daylight. They and ε are means over polarisations. The film is free-standing and has that mean ε, and the sunlight is AM1.5G. The sphere is far smaller than the wavelength, and a value for a range is a mean over photon energy. The dip is the lowest clear local minimum from 390 to 750 nm, and its place is only rough.", "r²SCAN puts the filled d bands of Au too high, so any transitions from them begin too low, in a true metal by some tenths of an eV.", "The lowest plasmon is taken as the first energy at which ε₁ rises through zero with an ε₂ under 2, or under 5 if that zero is sharp. The strongest peak of energy loss can lie far higher. Over 8 eV ε₁ often grazes zero, so the plasmon can be many eV wide, and another zero could have counted. Its energy hasn't been tested against measurement."], "caution": "The crystal's structure or ground state is in some doubt; see the notes after the results.", "structure": {"cell": {"a": 4.344, "c": 6.796}, "sites": [["Zr", "1a", 0, 0, 0], ["Zr", "1b", 0, 0, 0.5], ["Au", "2h", "1/3", "2/3", 0.2119], ["Ga", "2i", "2/3", "1/3", 0.2888]], "relaxed_in": "r²SCAN", "starting_structure": "a calculated one from the Materials Project"}, "values": {"unscreened_plasma_energy_of_free_electrons_eV": 2.25, "least_unscreened_plasma_energy_over_polarisations_eV": 1.94, "polarisation_of_plasmon_and_onset": "across c", "lowest_plasmon_eV": 13.94, "interband_onset_eV": null, "reflectance_percent": {"450 nm": 52, "550 nm": 57, "633 nm": 54, "650 nm": 54}, "permittivity_at_633_nm": {"ε1": 12, "ε2": 27}, "dip_in_reflectance": {"wavelength_nm": 400, "reflectance_percent": 41}, "interband_ε2": {"0.5 eV": 0.25, "0.75 eV": 11, "1 eV": 33, "1.25 eV": 22, "1.5 eV": 21, "2 eV": 26, "3 eV": 12, "5 eV": 9.9}, "colour_CIELAB": {"L*": 80, "a*": -5, "b*": 5, "C*": 7}, "sunlight_absorbed_by_an_opaque_piece_percent": 48, "daylight_through_a_10_nm_film_percent": 16, "width_of_hyperbolic_range_eV": 0.0, "absorption_of_a_small_sphere_in_water_um2_per_um3": {"400 to 700 nm": 12, "700 to 1350 nm": 3.4}, "mean_interband_ε2_from_800_to_2500_nm": 19}, "ground_state": {"method": "r²SCAN", "program": "dft", "energy_above_hull_meV_per_atom": 0, "magnetic_order": "none"}, "notes_on_the_results": {"notes": ["The free electrons' plasma energy is 2.25 eV (2.4 across c and 1.9 along c). The plasmon is given for light polarised across c, where the crystal conducts best. That polarisation's ε₁ first rises through zero at 0.43 eV, but with an ε₂ of 8.1 that is too damped to count as a plasmon. The lowest zero that is sharp, or has little loss, is the plasmon at 13.94 eV.", "Up to 8 eV, the mean ε₂ of the transitions between bands has local peaks of 33 at 1.0 eV, 29 at 2.2 eV, 15 at 4.1 eV and 12 at 5.6 eV. For light polarised across c, the ε₂ of the transitions between bands is already over 1 at 0.3 eV, the lowest energy that is looked at, so no onset is given. A clear window, in which it stays under 1 just above the plasmon, is looked for only where the plasmon lies under 5 eV.", "At 633 nm, by axis, ε is 16 + 22i across c and 3.7 + 38i along c. Depending on the polarisation, it reflects 50% across c and 62% along c, a contrast of 12 points.", "Between 0.5 and 5 eV, a small sphere of it in water absorbs with its most prominent peak at 3.00 eV, where its cross-section for each volume is 23 μm² per μm³ and ε is 0.61 + 11i for the polarisation that absorbs most. By 5 eV that cross-section has risen further, to 48. The sphere's plasmon needs ε₁ near −3.5 and a small ε₂.", "From 3.55 eV to 4.28 eV, ε₁ is negative for one polarisation and positive for another, and that is the widest of several such stretches. But to count as hyperbolic it has to be larger in size than ε₂ in both, and no such range is 0.05 eV wide. Within that stretch it comes nearest at 3.94 eV, where ε is 6.4 + 16i across c and −4.8 + 12i along c.", "The remaining notes are on the crystal's structure and ground state.", "Learned potentials relaxed some other structures of this formula and put them higher, and DFT didn't calculate them, so one may still be lower."]}, "run_times": {"this_property": ["r²SCAN single point with independent-particle optics (6 atoms, 700 k-points, 43 empty bands): 5.6 min on 4 vCPUs (AMD EPYC)."]}}